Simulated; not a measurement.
{"subject": "Diffusion of one W adatom on monolayer WS₂", "series": ["Adatoms on monolayer WS₂, in which the adatom changes", "W adatoms on free-standing monolayers, in which the monolayer changes"], "substrate": "The cell has W₁₆S₃₂ and one adatom, in 12.68 × 12.68 Å at 60°, and is 18.6 Å high. The sheet is free-standing, with no atom held, and its unstrained r²SCAN+rVV10 lattice constant is 3.170 Å. The clean slab was relaxed in each semilocal method, also from one random shake, which found nothing lower by over 0.02 eV.", "method": {"r²SCAN+rVV10": "Plane-wave PAW in the DFT code, with a cutoff of 450 eV (the middle of a smooth one), 2 × 2 k-points centred on Γ, Gaussian smearing of 0.01 eV extrapolated to zero, and a dipole correction. Spin is collinear, with a free moment. Each site and saddle is converged to 0.03 eV/Å on DFT's own forces, and each saddle's DFT curvature along its path is negative or nearly zero, unless a doubt says otherwise. Forces had an SCF tolerance of 1e-6 eV an atom, which is looser than the default. Each energy had the default, and the program's search for lower electronic states.", "rev-vdW-DF2": "Converged in the same way at its own lattice constant (+0.1%), with a cutoff of 420 eV. Its points began at r²SCAN+rVV10's, and it had no search of its own for other sites or paths.", "PBEsol": "Converged in the same way at its own lattice constant (-0.8%), with a cutoff of 420 eV. Its points began at r²SCAN+rVV10's, and it had no search of its own for other sites or paths.", "HSE06+D3(BJ)": "Single points on r²SCAN+rVV10's structures, at 420 eV, with the search for lower electronic states. D3 has its published weights, under which its coefficients can jump along a path, so the barriers are HSE06's without it. Only each route's highest saddle was repeated.", "search": "The learned potential PET-MAD-S v1.6.0 and then PET-OMat-S v1.0.0, corrected to this case's 29 r²SCAN+rVV10 points, proposed the structures. From 6 unlike places it found 2 sites and traced 2 paths between sites. Exchange with the surface's atoms isn't covered. Every energy here is DFT's, but which sites a saddle joins, and the stability of each point in other directions, rest on that corrected potential.", "left_out": "The energies have no zero-point or thermal part, and no spin–orbit coupling. The cell is neutral, and the surface has no defects but those named."}, "known_errors": ["Against 87 measured barriers on flat faces, mostly of metals, r²SCAN+rVV10's median error is 26% (0.08 eV), more often too high than too low, which misses our mark of 20%. Between cases that share an adatom or a substrate and differ by over 0.1 eV, it has the right order in 169 of 186 pairs, with a mean error of 47% of the mean difference. The measurements have errors too, and those of different laboratories sometimes differ severalfold. Only 9 of them aren't on metals (Ge(001), Si(001), TiO2(110), graphene), and there the median error is 31% (0.09 eV), or 26% in PBEsol.", "Against 26 measured adsorption energies of metal atoms, nearly all on metals, r²SCAN+rVV10's median error is 26% (0.53 eV; always guessing the measured median gives 15%), and it binds too strongly in 21. That misses our mark of 10%.", "A harder search from other starts, begun on another potential, was made for 10 random cases of this sort. It changed 1 of 8 barriers by over 0.03 eV (+0.03 eV), and 1 more had a value in only one of the searches. Rearranged structures are only met by chance, and it met one over 0.1 eV below the usual search's lowest in none of those cases. In one its lowest site was 0.4 eV (15%) higher.", "In 5 random cases on sheets, a wider cell changed barriers by a mean of 0.01 eV (2% of their mean size) and at most 0.02 eV, and adsorption energies by a mean of 0.03 eV (1% of their mean size) and at most 0.08 eV. In 1 case the larger cell gave no barrier."], "meanings": "An adsorption energy is from the clean slab and the free atom, and is negative where the atom binds. A barrier for hopping is the highest saddle on the lowest route that was found from the adatom's lowest site to a copy of it, less that site's energy. A structure counts as rearranged, and not as a site, if an atom of the slab has left its place, or if the adatom lies over 2 Å below where it would touch the slab from above (by covalent radii).", "doubts": ["Some of these results are doubtful; see the notes after them."], "energies_eV": {"barrier for hopping, in the easiest direction": {"r²SCAN+rVV10": 0.356, "HSE06": 0.247}, "adsorption energy": {"r²SCAN+rVV10": -1.421, "HSE06+D3(BJ)": -1.567}, "adsorption energy in the rearranged structure": {"r²SCAN+rVV10": -4.041}}, "agreement_between_methods": ["The barrier for hopping spans 0.348 eV among these 4 methods, or 85% of their mean size.", "The adsorption energy spans 0.454 eV among these 4 methods, or 28% of their mean size.", "They agree on the sign of each energy that more than one of them gives."], "rates_per_second": {"about": "At 25, 100, 250 and 400 °C, for crossing one copy of that saddle from the site that its barrier counts from, by transition-state theory with no tunnelling or recrossing. Every method takes r²SCAN+rVV10's prefactors, which treat the adatom alone, on a held slab, as a quantum harmonic oscillator. The prefactors haven't been checked against measurements, and an error of 0.1 eV in a barrier changes a rate 49-fold at 25 °C and 5.6-fold at 400 °C.", "hopping, in the easiest direction": {"prefactor": "5.5e12, 5.5e12, 5.5e12, 5.5e12 (from vibrations of 2.6, 2.6 and 2.9 THz at the site, and 1.7 and 2.2 THz across the saddle)", "r²SCAN+rVV10": "5.3e6, 8.6e7, 2.0e9, 1.2e10", "rev-vdW-DF2": "1.5e5, 4.9e6, 2.6e8, 2.4e9", "PBEsol": "4.8e2, 5.1e4, 1.0e7, 1.9e8", "HSE06": "3.7e8, 2.5e9, 2.3e10, 7.7e10", "fastest_over_slowest": "7.6e5, 5.0e4, 2.3e3, 4.0e2"}}, "routes_in_r²SCAN+rVV10": {"barrier for hopping, in the easiest direction": "Routes of this height span the whole plane. On the corrected potential one of them has 2 moves, of 1.9 and 1.8 Å, and advances by (3.2, 0.0) Å."}, "sites_and_saddles_in_r²SCAN+rVV10": {"lowest site": {"place": "the site above W", "nearest_neighbours_A": "3 S at 2.42, 1 W at 3.07", "height_over_the_clean_slab's_outermost_atom_A": 1.55, "most_displaced_atom_of_the_slab": "S, by 0.10 Å", "adatom's_Bader_charge_e": 0.62, "adatom's_Hirshfeld_moment_muB": 4.05, "cell's_moment_muB": 6.0, "highest_filled_and_lowest_empty_level_at_the_sampled_k_points_from_the_vacuum_eV": {"r²SCAN+rVV10": [-4.81, -4.06], "HSE06+D3(BJ)": [-4.84, -3.83]}, "atoms_around_the_adatom_A": "W 0.00 0.00 0.00; S 0.00 -1.91 -1.48; S 1.65 0.95 -1.48; S -1.65 0.95 -1.49; W 0.00 0.00 -3.07; S -3.18 -1.84 -1.55; S 3.18 -1.84 -1.55; S 0.00 3.68 -1.55"}, "saddle of the hop": {"energy_over_the_lowest_site_eV": 0.356, "place": "0.6 Å from a hexagon's centre", "nearest_neighbours_A": "2 S at 2.53", "height_over_the_clean_slab's_outermost_atom_A": 1.97, "most_displaced_atom_of_the_slab": "S, by 0.04 Å", "adatom's_Bader_charge_e": 0.45, "adatom's_Hirshfeld_moment_muB": 4.77, "cell's_moment_muB": 6.0, "highest_filled_and_lowest_empty_level_at_the_sampled_k_points_from_the_vacuum_eV": {"r²SCAN+rVV10": [-4.66, -3.73], "HSE06+D3(BJ)": [-4.76, -3.51]}, "adatom's_rough_share_of_the_motion_along_the_path": 0.97, "atoms_around_the_adatom_A": "W 0.00 0.00 0.00; S -1.59 -0.26 -1.94; S 1.59 -0.26 -1.94; S 0.00 2.47 -1.96; S 0.00 -3.03 -1.96; W 0.00 -1.19 -3.52; W -1.59 1.55 -3.53; W 1.59 1.55 -3.53"}, "other site 1": {"energy_over_the_lowest_site_eV": 0.298, "place": "a hexagon's centre", "nearest_neighbours_A": "3 S at 2.56", "height_over_the_clean_slab's_outermost_atom_A": 1.82, "most_displaced_atom_of_the_slab": "S, by 0.04 Å", "adatom's_Bader_charge_e": 0.51, "adatom's_Hirshfeld_moment_muB": 4.55, "cell's_moment_muB": 6.0, "highest_filled_and_lowest_empty_level_at_the_sampled_k_points_from_the_vacuum_eV": {"r²SCAN+rVV10": [-4.81, -3.75]}, "atoms_around_the_adatom_A": "W 0.00 0.00 0.00; S 1.59 -0.92 -1.78; S -1.59 -0.92 -1.78; S 0.00 1.84 -1.78; W 0.00 -1.83 -3.36; W 1.59 0.92 -3.36; W -1.59 0.92 -3.36; S 0.00 -3.67 -1.81; S 3.18 1.84 -1.81; S -3.18 1.84 -1.81"}, "rearranged structure": {"energy_over_the_lowest_site_eV": -2.62, "nearest_neighbours_A": "1 S at 2.14, 2 S at 2.48, 2 W at 2.60, 1 W at 3.04", "height_over_the_clean_slab's_outermost_atom_A": 0.27, "most_displaced_atom_of_the_slab": "S, by 2.11 Å, with its neighbours 1 W at 2.14 Å", "adatom's_Bader_charge_e": 1.01, "adatom's_Hirshfeld_moment_muB": 0.0, "highest_filled_and_lowest_empty_level_at_the_sampled_k_points_from_the_vacuum_eV": {"r²SCAN+rVV10": [-5.74, -4.43]}, "atoms_around_the_adatom_A": "W 0.00 0.00 0.00; S 0.99 -0.57 1.81; S -0.91 2.29 -0.25; S -2.44 -0.36 -0.25; W -0.99 -1.35 -1.99; W 0.67 1.53 -2.00; W 2.11 -1.22 -1.82; S 2.23 2.38 -0.36; S -0.95 -3.13 -0.36; W -2.51 1.45 -1.86; S 0.62 -0.36 -3.49; S 3.74 -0.35 -0.28; S 2.17 -3.06 -0.28"}}, "clean_surface": {"band_edges_on_a_Γ_centred_3x3_mesh_from_the_vacuum_eV": {"r²SCAN+rVV10": [-5.95, -3.98], "HSE06+D3(BJ)": [-6.12, -3.79]}, "the_same_at_the_k_points_of_the_adatom's_runs,_which_can_miss_the_edges": {"r²SCAN+rVV10": [-5.98, -3.7], "HSE06+D3(BJ)": [-6.19, -3.47]}}, "free_atom": {"moment_muB": {"r²SCAN+rVV10": 6.0, "rev-vdW-DF2": 6.0, "PBEsol": 6.0, "HSE06+D3(BJ)": 6.0}, "note": "Each is that method's lowest state, while the real atom has 4 unpaired electrons (by ASE's table)."}, "notes_on_the_results": {"doubts": ["The search met a structure in which the atom has gone beneath the surface, or displaced or reacted with its atoms, and which is 2.62 eV lower in r²SCAN+rVV10. So any barriers are those of a metastable adatom, and the barrier to that structure, which wasn't calculated, may be lower."]}, "run_times": ["r²SCAN+rVV10 scan of a sheet's lattice constant in the DFT code (3 atoms): 13 s on 8 vCPUs (AMD EPYC).", "r²SCAN+rVV10 relaxation of a clean slab (48 atoms): 66 s on 16 vCPUs (AMD EPYC).", "search for sites and paths on the learned potential PET-MAD-S v1.6.0 (49 atoms): 171 s on 8 vCPUs (AMD EPYC).", "r²SCAN+rVV10 single points that steer the search in the DFT code, 6 runs (49 atoms): 48 to 245 s each on 16 vCPUs (AMD EPYC, Intel Xeon, Intel Xeon 6975P-C).", "search for sites and paths on the learned potential PET-OMat-S v1.0.0, corrected to the DFT points so far, 3 runs (49 atoms): 223 to 356 s each on 8 vCPUs (AMD EPYC, Intel Xeon).", "r²SCAN+rVV10 points that settle a minimum, and its search for lower states, in the DFT code, 3 runs (49 atoms): 367 to 489 s each on 16 vCPUs (AMD EPYC 9755, Intel Xeon, Intel Xeon 6975P-C).", "r²SCAN+rVV10 points that settle a saddle, and its search for lower states, in the DFT code (49 atoms): 573 s on 16 vCPUs (Intel Xeon).", "r²SCAN+rVV10 single point of a clean slab, with the search for lower states, in the DFT code (48 atoms): 67 s on 16 vCPUs (AMD EPYC).", "r²SCAN+rVV10 states of a free atom in the DFT code (1 atoms): 31 s on 8 vCPUs (AMD EPYC).", "r²SCAN+rVV10 single point of a clean slab, for its band edges, in the DFT code (48 atoms): 16 s on 32 vCPUs (Intel Xeon).", "r²SCAN+rVV10 single points for the adatom's vibrations in the DFT code, 2 runs (49 atoms): 211 to 226 s each on 16 vCPUs (Intel Xeon).", "rev-vdW-DF2 scan of a sheet's lattice constant in the DFT code (3 atoms): 23 s on 8 vCPUs (AMD EPYC).", "rev-vdW-DF2 relaxation of a clean slab, 2 runs (48 atoms): 11 to 73 s each on 16 vCPUs (AMD EPYC, Intel Xeon 6975P-C).", "rev-vdW-DF2 single point of a clean slab, with the search for lower states, in the DFT code (48 atoms): 62 s on 16 vCPUs (Intel Xeon).", "rev-vdW-DF2 states of a free atom in the DFT code (1 atoms): 30 s on 8 vCPUs (AMD EPYC).", "rev-vdW-DF2 points that settle a minimum, and its search for lower states, in the DFT code, 2 runs (49 atoms): 279 to 368 s each on 16 vCPUs (Intel Xeon, Intel Xeon Platinum 8488C).", "rev-vdW-DF2 points that settle a saddle, and its search for lower states, in the DFT code (49 atoms): 166 s on 16 vCPUs (Intel Xeon).", "PBEsol scan of a sheet's lattice constant in the DFT code (3 atoms): 12 s on 8 vCPUs (AMD EPYC).", "PBEsol relaxation of a clean slab, 2 runs (48 atoms): 9 to 92 s each on 16 vCPUs (AMD EPYC, Intel Xeon).", "PBEsol single point of a clean slab, with the search for lower states, in the DFT code (48 atoms): 34 s on 16 vCPUs (AMD EPYC).", "PBEsol states of a free atom in the DFT code (1 atoms): 13 s on 8 vCPUs (AMD EPYC).", "PBEsol points that settle a minimum, and its search for lower states, in the DFT code, 2 runs (49 atoms): 85 to 117 s each on 16 vCPUs (AMD EPYC, Intel Xeon).", "PBEsol points that settle a saddle, and its search for lower states, in the DFT code (49 atoms): 106 s on 16 vCPUs (AMD EPYC).", "HSE06+D3(BJ) single point of a clean slab, with the search for lower states, in the DFT code (48 atoms): 701 s on 32 vCPUs (AMD EPYC 9755).", "HSE06+D3(BJ) states of a free atom in the DFT code (1 atoms): 27 s on 8 vCPUs (AMD EPYC).", "HSE06+D3(BJ) single point of a clean slab, for its band edges, in the DFT code (48 atoms): 32 s on 32 vCPUs (Intel Xeon).", "HSE06+D3(BJ) single points, with the search for lower states, in the DFT code (49 atoms): 1,787 s on 32 vCPUs (AMD EPYC 9755)."]}